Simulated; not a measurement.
{"material": "amorphous Si₀.₇Al₀.₃O₀.₇₄N₀.₇₄ on SiGe₃", "family": "amorphous insulators on silicon, germanium and other cubic channels", "design": {"channel": "SiGe3", "host": "Si", "guest": "Al", "share": 0.3, "nitrogen": 0.5}, "what": "one periodic stack of amorphous Si₀.₇Al₀.₃O₀.₇₄N₀.₇₄ and SiGe₃(001), with two interfaces", "formula": "Al19Ge64N53O53Si68", "method": "A stack is periodic, with two abrupt interfaces on SiGe₃(001), and has no native oxide, interlayer, hydrogen or fixed charge. The insulator has just enough extra anions to take the electrons of the faces' cut bonds. The channel is an unstrained, ordered cell of eight atoms, and not a random alloy. The insulator was melted and quenched between the faces by the learned potential PET-MAD, with every mass set to 25 u, under restraints that keep the channel whole, its back bonds free of anions, the anions apart and the film unpolarised. Then r²SCAN relaxed it for up to about eight steps at one k-point, with the channel's inner planes held, and lined up the two sides by the potentials at their atoms. The insulator's edges are medians over 6 cells of the glass alone, which PET-MAD quenched and r²SCAN relaxed. They are from PBE0 with 1/ε∞ of exact exchange, in one snapshot of PET-MAD's zero-point and 300 K vibrations. The channel's edges are HSE06's at r²SCAN's lattice, with the valence edge raised as spin–orbit coupling raises r²SCAN's. The code is our DFT code, but for the channel's lattice and spin–orbit shift and the glass's ε∞, which are VASP's.", "check_against_measurements": {"summary": "This method failed its check, against internal photoemission from one group on 12 channels and photoemission from seven groups on silicon. Between channels, a change in the insulator's conduction edge over the channel's valence edge was 0.68 eV off (root mean square), where 0.5 was allowed and predicting no change gives 0.70. A change of insulator was 0.69 eV off for electrons, against 0.64, and 0.87 for holes, against 0.92. Without silica, both were about twice as far off as predicting no change. Against internal photoemission, the conduction edges of insulators other than silica lay 0.5 eV too low on silicon, on average, and 0.5 eV too high on germanium. Barriers for holes were 0.7 eV too high on average, and Al₂O₃'s and HfO₂'s on silicon 0.9 to 2.3 eV too high. Nine of the alloy channels weren't compared, SiGe among them. The channel's gap, which the barrier for electrons subtracts, is unchecked, as are the density, the permittivity and the bonds.", "properties": {}}, "caveats": ["The potential feels no long-range field, and it sets where the ions near the interface end up, and so the interface's dipole. Melting eight pairs again in r²SCAN moved their mean barriers by up to 0.7 eV, and the standard errors leave that out.", "A stack has a gap if r²SCAN gives it over 0.3 eV at its one k-point. The others are averaged in, and the mean is unsound if they are the majority.", "By our own rule, a cell is partly crystallised if its cations' strongest Bragg peak is over half a perfect crystal's. Glassy ones have 0.15 to 0.4 of it, and some lie between.", "The hybrid's gaps of these glasses can miss those of real films by about 2 eV either way. Silica's is 9.9 eV against a measured 8.9 (Afanas'ev and Stesmans, 2000)."], "this_stack": {"electron_barrier_ev": null, "hole_barrier_ev": null, "r2scan_gap_at_one_k_point_ev": 0.029}, "mean_of_all_stacks": {"electron_barrier_ev": null, "hole_barrier_ev": null, "percent_with_a_gap": 20.0}, "partly_crystallised": false, "strongest_bragg_peak_of_the_cations": 0.223, "mean_atom_of_the_channel_faces": {"bonds_to_insulator_anions": 1.625, "bonds_to_insulator_cations": 0.188, "bonds_along_the_face": 0.125, "share_with_under_four_bonds": 0.188}, "largest_force_left_ev_angstrom": 0.184, "quench_ps": 13.8, "structure_from_learned_potential": {"lattice_angstrom": [[11.229, 0.0, 0.0], [0.0, 11.229, 0.0], [0.0, 0.0, 34.214]], "sites_fractional": [["Ge", 0.0055, 0.9449, 0.4059], ["Ge", 0.2378, 0.2676, 0.4179], ["Ge", 0.9949, 0.5021, 0.4015], ["Ge", 0.2874, 0.7788, 0.4076], ["Ge", 0.4412, 0.9443, 0.4147], ["Ge", 0.8002, 0.2836, 0.4205], ["Ge", 0.5208, 0.4953, 0.4122], ["Ge", 0.7084, 0.7358, 0.4148], ["Ge", 0.37, 0.1249, 0.3772], ["Ge", 0.3836, 0.616, 0.3701], ["Ge", 0.8797, 0.1144, 0.3775], ["Ge", 0.8628, 0.6401, 0.3688], ["Si", 0.1329, 0.3802, 0.3664], ["Si", 0.1496, 0.8722, 0.362], ["Si", 0.6424, 0.3689, 0.3717], ["Si", 0.6118, 0.8802, 0.3722], ["Si", 0.2579, 0.0111, 0.3274], ["Si", 0.2539, 0.5028, 0.328], ["Si", 0.7466, 0.9993, 0.3325], ["Si", 0.7502, 0.5002, 0.3292], ["Ge", 0.0013, 0.2447, 0.331], ["Ge", 0.0029, 0.7525, 0.3279], ["Ge", 0.5044, 0.2474, 0.3329], ["Ge", 0.502, 0.7496, 0.3289], ["Ge", 0.1264, 0.1236, 0.2872], ["Ge", 0.3736, 0.3764, 0.2872], ["Ge", 0.1264, 0.6236, 0.2872], ["Ge", 0.3736, 0.8764, 0.2872], ["Ge", 0.6264, 0.1236, 0.2872], ["Ge", 0.8736, 0.3764, 0.2872], ["Ge", 0.6264, 0.6236, 0.2872], ["Ge", 0.8736, 0.8764, 0.2872], ["Ge", 0.0014, 0.9986, 0.2452], ["Ge", 0.2486, 0.2514, 0.2452], ["Ge", 0.0014, 0.4986, 0.2452], ["Ge", 0.2486, 0.7514, 0.2452], ["Ge", 0.5014, 0.9986, 0.2452], ["Ge", 0.7486, 0.2514, 0.2452], ["Ge", 0.5014, 0.4986, 0.2452], ["Ge", 0.7486, 0.7514, 0.2452], ["Ge", 0.3736, 0.1236, 0.2042], ["Ge", 0.3736, 0.6236, 0.2042], ["Ge", 0.8736, 0.1236, 0.2042], ["Ge", 0.8736, 0.6236, 0.2042], ["Si", 0.1264, 0.3764, 0.2042], ["Si", 0.1264, 0.8764, 0.2042], ["Si", 0.6264, 0.3764, 0.2042], ["Si", 0.6264, 0.8764, 0.2042], ["Si", 0.2486, 0.9986, 0.1641], ["Si", 0.2486, 0.4986, 0.1641], ["Si", 0.7486, 0.9986, 0.1641], ["Si", 0.7486, 0.4986, 0.1641], ["Ge", 0.0014, 0.2514, 0.1641], ["Ge", 0.0014, 0.7514, 0.1641], ["Ge", 0.5014, 0.2514, 0.1641], ["Ge", 0.5014, 0.7514, 0.1641], ["Ge", 0.1264, 0.1236, 0.1231], ["Ge", 0.3736, 0.3764, 0.1231], ["Ge", 0.1264, 0.6236, 0.1231], ["Ge", 0.3736, 0.8764, 0.1231], ["Ge", 0.6264, 0.1236, 0.1231], ["Ge", 0.8736, 0.3764, 0.1231], ["Ge", 0.6264, 0.6236, 0.1231], ["Ge", 0.8736, 0.8764, 0.1231], ["Ge", 0.0083, 0.9932, 0.0794], ["Ge", 0.2322, 0.2679, 0.0834], ["Ge", 0.0029, 0.4999, 0.0764], ["Ge", 0.2507, 0.7445, 0.0802], ["Ge", 0.5069, 0.9973, 0.0822], ["Ge", 0.7534, 0.2508, 0.0798], ["Ge", 0.5087, 0.4951, 0.0818], ["Ge", 0.746, 0.7543, 0.0814], ["Ge", 0.3816, 0.1495, 0.055], ["Ge", 0.3738, 0.6081, 0.0407], ["Ge", 0.8708, 0.1141, 0.0386], ["Ge", 0.8699, 0.6358, 0.0394], ["Si", 0.1293, 0.3759, 0.0311], ["Si", 0.1473, 0.878, 0.0374], ["Si", 0.6415, 0.3867, 0.0396], ["Si", 0.6299, 0.8789, 0.038], ["Si", 0.2857, 0.0248, 0.0117], ["Si", 0.2909, 0.4724, 0.9929], ["Si", 0.754, 0.9904, 0.9947], ["Si", 0.7383, 0.5292, 0.996], ["Ge", 0.0329, 0.193, 0.996], ["Ge", 0.979, 0.7838, 0.9996], ["Ge", 0.4923, 0.2719, 0.0091], ["Ge", 0.5166, 0.7262, 0.0024], ["O", 0.184, 0.1944, 0.5455], ["N", 0.4281, 0.6195, 0.8856], ["Si", 0.106, 0.5901, 0.9374], ["Si", 0.9769, 0.4736, 0.5605], ["N", 0.7206, 0.7743, 0.4665], ["O", 0.7493, 0.1628, 0.5432], ["N", 0.6614, 0.07, 0.963], ["O", 0.7969, 0.0061, 0.4886], ["N", 0.247, 0.5578, 0.9549], ["N", 0.0129, 0.8902, 0.9029], ["Si", 0.3442, 0.9021, 0.7413], ["O", 0.4217, 0.0188, 0.7703], ["Al", 0.3018, 0.1186, 0.5676], ["Si", 0.2471, 0.7864, 0.6762], ["Si", 0.6218, 0.8959, 0.7198], ["N", 0.1683, 0.4651, 0.7607], ["Al", 0.8992, 0.7836, 0.584], ["Al", 0.6669, 0.8888, 0.6193], ["N", 0.1707, 0.2556, 0.4615], ["O", 0.8591, 0.4169, 0.5792], ["N", 0.2939, 0.2537, 0.782], ["O", 0.2851, 0.8395, 0.7806], ["Si", 0.3391, 0.1256, 0.8028], ["Si", 0.553, 0.9629, 0.7915], ["O", 0.5117, 0.9206, 0.8349], ["N", 0.0187, 0.414, 0.516], ["N", 0.0457, 0.276, 0.6477], ["N", 0.7709, 0.3363, 0.808], ["Si", 0.9099, 0.6327, 0.7507], ["O", 0.8294, 0.4909, 0.8703], ["Si", 0.3488, 0.3023, 0.6428], ["Si", 0.4916, 0.4483, 0.4964], ["O", 0.8506, 0.5817, 0.7107], ["O", 0.3887, 0.4315, 0.7328], ["O", 0.6285, 0.838, 0.6723], ["N", 0.8742, 0.1317, 0.8353], ["Si", 0.1011, 0.4094, 0.6344], ["Al", 0.1308, 0.2876, 0.5109], ["N", 0.2179, 0.2435, 0.9359], ["O", 0.4184, 0.1276, 0.8431], ["N", 0.4702, 0.8552, 0.7179], ["N", 0.7056, 0.6678, 0.8287], ["O", 0.1432, 0.8003, 0.6439], ["Si", 0.3594, 0.2997, 0.9308], ["Si", 0.1668, 0.1052, 0.9408], ["N", 0.5774, 0.5587, 0.5157], ["O", 0.8075, 0.4739, 0.96], ["Si", 0.0246, 0.4149, 0.7618], ["O", 0.9143, 0.1392, 0.5947], ["O", 0.448, 0.9542, 0.4663], ["N", 0.1023, 0.1593, 0.7231], ["N", 0.7738, 0.9067, 0.8326], ["N", 0.6389, 0.0851, 0.7965], ["N", 0.6346, 0.5955, 0.4304], ["N", 0.3926, 0.3687, 0.9775], ["O", 0.6451, 0.0906, 0.8714], ["Si", 0.9449, 0.977, 0.9347], ["N", 0.4587, 0.4086, 0.6578], ["N", 0.9625, 0.3745, 0.7179], ["Si", 0.8118, 0.6433, 0.8646], ["Al", 0.1041, 0.0111, 0.6978], ["O", 0.7767, 0.7862, 0.6118], ["Si", 0.7694, 0.1446, 0.5897], ["Al", 0.1633, 0.3491, 0.8976], ["Si", 0.5187, 0.5311, 0.6317], ["N", 0.2654, 0.9595, 0.5931], ["O", 0.2318, 0.9951, 0.9207], ["Al", 0.5904, 0.6266, 0.8724], ["O", 0.3481, 0.2212, 0.6047], ["N", 0.08, 0.0277, 0.6437], ["O", 0.5222, 0.8925, 0.5987], ["N", 0.4056, 0.0024, 0.9804], ["Al", 0.7268, 0.1335, 0.916], ["O", 0.0269, 0.5127, 0.6593], ["Si", 0.9065, 0.4762, 0.684], ["Al", 0.872, 0.4162, 0.9171], ["N", 0.6272, 0.8493, 0.7694], ["Si", 0.7294, 0.1341, 0.4978], ["Si", 0.5076, 0.0127, 0.5053], ["O", 0.0434, 0.8944, 0.7901], ["O", 0.8359, 0.1637, 0.7553], ["N", 0.2731, 0.6531, 0.7002], ["Si", 0.9118, 0.6821, 0.5169], ["Si", 0.9511, 0.4783, 0.4752], ["Si", 0.009, 0.245, 0.6963], ["Si", 0.5114, 0.1081, 0.9662], ["N", 0.2259, 0.7461, 0.453], ["N", 0.6342, 0.4844, 0.6004], ["N", 0.9563, 0.9463, 0.7199], ["Al", 0.6872, 0.6157, 0.4813], ["N", 0.9401, 0.7192, 0.8632], ["Si", 0.0801, 0.7207, 0.4565], ["O", 0.7201, 0.672, 0.9013], ["Si", 0.7183, 0.4157, 0.8431], ["O", 0.0172, 0.6689, 0.9647], ["N", 0.0112, 0.1175, 0.937], ["N", 0.5893, 0.4593, 0.8602], ["Si", 0.5067, 0.0329, 0.8651], ["Si", 0.079, 0.7751, 0.8778], ["O", 0.6107, 0.9153, 0.5215], ["Al", 0.1679, 0.6132, 0.7362], ["Al", 0.1442, 0.18, 0.7727], ["Al", 0.4215, 0.4698, 0.8581], ["O", 0.4768, 0.9751, 0.906], ["O", 0.361, 0.2235, 0.6827], ["O", 0.9445, 0.6284, 0.5622], ["O", 0.055, 0.2861, 0.8698], ["Al", 0.8744, 0.8744, 0.872], ["O", 0.4159, 0.0577, 0.5374], ["O", 0.2402, 0.4059, 0.6465], ["N", 0.9088, 0.397, 0.4338], ["N", 0.8837, 0.9126, 0.9771], ["N", 0.2052, 0.0561, 0.8044], ["O", 0.8307, 0.8003, 0.5322], ["O", 0.8032, 0.4321, 0.655], ["O", 0.7183, 0.2608, 0.6119], ["Al", 0.6717, 0.1558, 0.7492], ["O", 0.5886, 0.1235, 0.4892], ["O", 0.778, 0.2386, 0.4698], ["N", 0.0449, 0.5713, 0.4473], ["O", 0.628, 0.6211, 0.9874], ["N", 0.326, 0.3824, 0.8909], ["O", 0.3611, 0.771, 0.9437], ["N", 0.8171, 0.2653, 0.909], ["O", 0.0239, 0.8698, 0.5847], ["N", 0.8421, 0.5696, 0.4946], ["Si", 0.9836, 0.1397, 0.6356], ["N", 0.16, 0.0858, 0.9921], ["Al", 0.941, 0.1934, 0.8825], ["Si", 0.3847, 0.883, 0.6073], ["O", 0.8242, 0.0045, 0.9073], ["Si", 0.5289, 0.5138, 0.5626], ["N", 0.3745, 0.8082, 0.6488], ["O", 0.7144, 0.0305, 0.6101], ["Si", 0.9744, 0.8371, 0.753], ["O", 0.0143, 0.2864, 0.7885], ["Si", 0.7359, 0.7902, 0.8004], ["Si", 0.3076, 0.4038, 0.7737], ["N", 0.7027, 0.0218, 0.7164], ["N", 0.8479, 0.7591, 0.7685], ["O", 0.5826, 0.2624, 0.7318], ["O", 0.173, 0.836, 0.8471], ["N", 0.4531, 0.412, 0.452], ["O", 0.4577, 0.3936, 0.5388], ["N", 0.9824, 0.8244, 0.4359], ["Si", 0.178, 0.9071, 0.8061], ["Si", 0.7532, 0.4001, 0.6112], ["N", 0.8969, 0.1491, 0.6791], ["N", 0.5178, 0.6198, 0.6741], ["O", 0.0389, 0.4637, 0.923], ["N", 0.0412, 0.7046, 0.74], ["N", 0.2313, 0.9084, 0.7087], ["Al", 0.3614, 0.923, 0.9343], ["Al", 0.3838, 0.5342, 0.6908], ["Si", 0.7362, 0.8789, 0.5], ["Si", 0.7431, 0.0541, 0.8311], ["Si", 0.8517, 0.0514, 0.7134], ["Al", 0.4697, 0.3133, 0.7045], ["O", 0.0391, 0.7281, 0.5029], ["O", 0.4697, 0.1976, 0.9294], ["O", 0.0885, 0.4499, 0.5891], ["O", 0.3647, 0.4708, 0.8103], ["Si", 0.1266, 0.9166, 0.6138], ["N", 0.437, 0.5846, 0.5937], ["Si", 0.8716, 0.2342, 0.7978], ["N", 0.1673, 0.6742, 0.9009], ["Si", 0.4934, 0.7661, 0.6761], ["Si", 0.3182, 0.6559, 0.9165], ["O", 0.9386, 0.5191, 0.7794]]}, "structure_after_r2scan": {"lattice_angstrom": [[11.229, 0.0, 0.0], [0.0, 11.229, 0.0], [0.0, 0.0, 34.214]], "sites_fractional": [["Ge", 0.997, 0.9406, 0.4056], ["Ge", 0.2695, 0.3077, 0.4251], ["Ge", 0.9894, 0.4939, 0.4005], ["Ge", 0.2752, 0.7788, 0.4069], ["Ge", 0.4307, 0.9414, 0.4126], ["Ge", 0.7898, 0.2759, 0.417], ["Ge", 0.507, 0.491, 0.4049], ["Ge", 0.6952, 0.7255, 0.4134], ["Ge", 0.3682, 0.1308, 0.3773], ["Ge", 0.3723, 0.6208, 0.368], ["Ge", 0.8775, 0.1123, 0.3755], ["Ge", 0.8593, 0.6366, 0.3684], ["Si", 0.1396, 0.3795, 0.3683], ["Si", 0.1429, 0.8738, 0.3608], ["Si", 0.6368, 0.3633, 0.3689], ["Si", 0.6085, 0.8787, 0.3715], ["Si", 0.2566, 0.0125, 0.3281], ["Si", 0.251, 0.5008, 0.3268], ["Si", 0.7448, 0.9974, 0.3316], ["Si", 0.7478, 0.4984, 0.3287], ["Ge", 0.0055, 0.2445, 0.332], ["Ge", 0.9997, 0.7505, 0.3276], ["Ge", 0.501, 0.2438, 0.3311], ["Ge", 0.4997, 0.7495, 0.3283], ["Ge", 0.1264, 0.1236, 0.2872], ["Ge", 0.3736, 0.3764, 0.2872], ["Ge", 0.1264, 0.6236, 0.2872], ["Ge", 0.3736, 0.8764, 0.2872], ["Ge", 0.6264, 0.1236, 0.2872], ["Ge", 0.8736, 0.3764, 0.2872], ["Ge", 0.6264, 0.6236, 0.2872], ["Ge", 0.8736, 0.8764, 0.2872], ["Ge", 0.0014, 0.9986, 0.2452], ["Ge", 0.2486, 0.2514, 0.2452], ["Ge", 0.0014, 0.4986, 0.2452], ["Ge", 0.2486, 0.7514, 0.2452], ["Ge", 0.5014, 0.9986, 0.2452], ["Ge", 0.7486, 0.2514, 0.2452], ["Ge", 0.5014, 0.4986, 0.2452], ["Ge", 0.7486, 0.7514, 0.2452], ["Ge", 0.3736, 0.1236, 0.2042], ["Ge", 0.3736, 0.6236, 0.2042], ["Ge", 0.8736, 0.1236, 0.2042], ["Ge", 0.8736, 0.6236, 0.2042], ["Si", 0.1264, 0.3764, 0.2042], ["Si", 0.1264, 0.8764, 0.2042], ["Si", 0.6264, 0.3764, 0.2042], ["Si", 0.6264, 0.8764, 0.2042], ["Si", 0.2486, 0.9986, 0.1641], ["Si", 0.2486, 0.4986, 0.1641], ["Si", 0.7486, 0.9986, 0.1641], ["Si", 0.7486, 0.4986, 0.1641], ["Ge", 0.0014, 0.2514, 0.1641], ["Ge", 0.0014, 0.7514, 0.1641], ["Ge", 0.5014, 0.2514, 0.1641], ["Ge", 0.5014, 0.7514, 0.1641], ["Ge", 0.1264, 0.1236, 0.1231], ["Ge", 0.3736, 0.3764, 0.1231], ["Ge", 0.1264, 0.6236, 0.1231], ["Ge", 0.3736, 0.8764, 0.1231], ["Ge", 0.6264, 0.1236, 0.1231], ["Ge", 0.8736, 0.3764, 0.1231], ["Ge", 0.6264, 0.6236, 0.1231], ["Ge", 0.8736, 0.8764, 0.1231], ["Ge", 0.0036, 0.9947, 0.0783], ["Ge", 0.2348, 0.2657, 0.085], ["Ge", 0.9978, 0.5046, 0.0779], ["Ge", 0.2464, 0.7465, 0.079], ["Ge", 0.5005, 0.0011, 0.0819], ["Ge", 0.7481, 0.253, 0.0799], ["Ge", 0.5062, 0.4973, 0.081], ["Ge", 0.7456, 0.7524, 0.0811], ["Ge", 0.3691, 0.1435, 0.0516], ["Ge", 0.3642, 0.6045, 0.0384], ["Ge", 0.8566, 0.1147, 0.037], ["Ge", 0.8627, 0.6305, 0.0371], ["Si", 0.1311, 0.3846, 0.036], ["Si", 0.1347, 0.8748, 0.0351], ["Si", 0.628, 0.3799, 0.0381], ["Si", 0.6265, 0.8811, 0.0385], ["Si", 0.2642, 0.0239, 0.0084], ["Si", 0.2803, 0.4676, 0.9901], ["Si", 0.7414, 0.9866, 0.991], ["Si", 0.7301, 0.5166, 0.9947], ["Ge", 0.0368, 0.2055, 0.011], ["Ge", 0.9645, 0.7809, 0.9961], ["Ge", 0.4782, 0.2658, 0.0059], ["Ge", 0.5247, 0.7146, 0.008], ["O", 0.1549, 0.1804, 0.541], ["N", 0.4077, 0.5991, 0.8816], ["Si", 0.0876, 0.5794, 0.9355], ["Si", 0.9452, 0.4657, 0.5584], ["N", 0.6874, 0.7645, 0.4649], ["O", 0.7295, 0.1524, 0.5383], ["N", 0.6423, 0.0598, 0.9592], ["O", 0.7674, 0.9963, 0.4823], ["N", 0.229, 0.5485, 0.9523], ["N", 0.9757, 0.8576, 0.8998], ["Si", 0.312, 0.8826, 0.7377], ["O", 0.3911, 0.9995, 0.7662], ["Al", 0.2694, 0.1047, 0.565], ["Si", 0.2145, 0.7697, 0.6726], ["Si", 0.5884, 0.8766, 0.7163], ["N", 0.1371, 0.4479, 0.7579], ["Al", 0.8682, 0.7738, 0.5819], ["Al", 0.6334, 0.8754, 0.6157], ["N", 0.1684, 0.2866, 0.4616], ["O", 0.8235, 0.4114, 0.5749], ["N", 0.2635, 0.2352, 0.7768], ["O", 0.2533, 0.8193, 0.7766], ["Si", 0.3087, 0.1077, 0.7981], ["Si", 0.5208, 0.9423, 0.7883], ["O", 0.478, 0.9024, 0.8316], ["N", 0.9919, 0.4082, 0.5142], ["N", 0.0083, 0.2609, 0.6449], ["N", 0.742, 0.309, 0.811], ["Si", 0.8759, 0.6135, 0.7474], ["O", 0.8112, 0.4696, 0.8692], ["Si", 0.3121, 0.2867, 0.6402], ["Si", 0.4527, 0.4321, 0.4899], ["O", 0.8117, 0.5625, 0.708], ["O", 0.3576, 0.4164, 0.7297], ["O", 0.5944, 0.8234, 0.6678], ["N", 0.8488, 0.1065, 0.8306], ["Si", 0.0648, 0.3943, 0.6326], ["Al", 0.112, 0.2898, 0.5105], ["N", 0.1905, 0.2314, 0.9326], ["O", 0.3888, 0.1122, 0.838], ["N", 0.4372, 0.8358, 0.7138], ["N", 0.6755, 0.6461, 0.8252], ["O", 0.1117, 0.7837, 0.6396], ["Si", 0.3331, 0.2856, 0.9286], ["Si", 0.1255, 0.0994, 0.9393], ["N", 0.5482, 0.5321, 0.5091], ["O", 0.794, 0.4548, 0.9583], ["Si", 0.9928, 0.3972, 0.7592], ["O", 0.8866, 0.1221, 0.5912], ["O", 0.4277, 0.9484, 0.4639], ["N", 0.0678, 0.141, 0.7194], ["N", 0.7413, 0.8829, 0.8296], ["N", 0.6096, 0.0628, 0.7927], ["N", 0.621, 0.5824, 0.4264], ["N", 0.3722, 0.3567, 0.9744], ["O", 0.6143, 0.0715, 0.8668], ["Si", 0.9185, 0.9623, 0.9275], ["N", 0.4228, 0.3921, 0.6541], ["N", 0.9279, 0.3571, 0.7153], ["Si", 0.7895, 0.6166, 0.859], ["Al", 0.0699, 0.9921, 0.6949], ["O", 0.7412, 0.771, 0.6071], ["Si", 0.7433, 0.1293, 0.5851], ["Al", 0.1364, 0.3389, 0.8955], ["Si", 0.4812, 0.511, 0.6271], ["N", 0.2331, 0.9465, 0.589], ["O", 0.1929, 0.9807, 0.9249], ["Al", 0.5703, 0.6015, 0.8696], ["O", 0.3139, 0.2085, 0.6014], ["N", 0.0487, 0.0117, 0.6408], ["O", 0.4892, 0.8797, 0.5945], ["N", 0.3828, 0.9966, 0.9773], ["Al", 0.6976, 0.114, 0.9103], ["O", 0.9897, 0.497, 0.657], ["Si", 0.8697, 0.4582, 0.6817], ["Al", 0.8616, 0.4032, 0.9148], ["N", 0.5933, 0.8283, 0.7657], ["Si", 0.7049, 0.1255, 0.4933], ["Si", 0.4829, 0.0079, 0.5037], ["O", 0.0145, 0.8748, 0.7846], ["O", 0.8019, 0.1478, 0.7515], ["N", 0.2415, 0.6365, 0.6963], ["Si", 0.8878, 0.6772, 0.514], ["Si", 0.9317, 0.473, 0.4731], ["Si", 0.9729, 0.2271, 0.6938], ["Si", 0.4911, 0.1003, 0.964], ["N", 0.2052, 0.749, 0.4511], ["N", 0.5959, 0.4615, 0.5951], ["N", 0.9218, 0.9268, 0.7156], ["Al", 0.6629, 0.6026, 0.4785], ["N", 0.915, 0.6949, 0.8552], ["Si", 0.061, 0.7148, 0.4547], ["O", 0.7017, 0.6546, 0.8964], ["Si", 0.7046, 0.3588, 0.855], ["O", 0.9997, 0.6604, 0.9624], ["N", 0.9789, 0.1013, 0.9243], ["N", 0.5717, 0.4318, 0.8609], ["Si", 0.4743, 0.0169, 0.8609], ["Si", 0.0493, 0.7522, 0.8731], ["O", 0.5866, 0.9117, 0.5195], ["Al", 0.1363, 0.5958, 0.7328], ["Al", 0.1136, 0.1621, 0.7687], ["Al", 0.4004, 0.4475, 0.8555], ["O", 0.4397, 0.9668, 0.902], ["O", 0.3251, 0.2071, 0.6797], ["O", 0.9161, 0.6209, 0.559], ["O", 0.0185, 0.2874, 0.8684], ["Al", 0.8379, 0.8422, 0.8699], ["O", 0.3872, 0.0512, 0.5343], ["O", 0.2041, 0.3896, 0.6434], ["N", 0.8955, 0.3911, 0.4308], ["N", 0.8653, 0.9066, 0.9727], ["N", 0.1754, 0.0373, 0.7996], ["O", 0.8053, 0.7946, 0.529], ["O", 0.7678, 0.4176, 0.651], ["O", 0.6899, 0.2452, 0.6067], ["Al", 0.638, 0.1366, 0.746], ["O", 0.5622, 0.1197, 0.4865], ["O", 0.7527, 0.2299, 0.465], ["N", 0.0307, 0.5648, 0.4464], ["O", 0.6245, 0.6153, 0.9846], ["N", 0.2999, 0.3684, 0.8885], ["O", 0.3342, 0.7614, 0.9369], ["N", 0.7718, 0.2619, 0.8958], ["O", 0.9929, 0.8589, 0.5809], ["N", 0.8204, 0.5665, 0.4899], ["Si", 0.9516, 0.1226, 0.6331], ["N", 0.1305, 0.0878, 0.9913], ["Al", 0.9168, 0.1764, 0.877], ["Si", 0.3523, 0.8737, 0.6046], ["O", 0.7925, 0.9845, 0.9021], ["Si", 0.4948, 0.4899, 0.557], ["N", 0.3411, 0.7917, 0.6443], ["O", 0.6841, 0.0136, 0.6028], ["Si", 0.9418, 0.8167, 0.7486], ["O", 0.9838, 0.2668, 0.7848], ["Si", 0.7033, 0.7695, 0.7967], ["Si", 0.2771, 0.3865, 0.771], ["N", 0.6683, 0.003, 0.7127], ["N", 0.8148, 0.7407, 0.7645], ["O", 0.5499, 0.2423, 0.7272], ["O", 0.1417, 0.8204, 0.8434], ["N", 0.4152, 0.4057, 0.4434], ["O", 0.412, 0.3788, 0.5315], ["N", 0.9613, 0.8122, 0.4308], ["Si", 0.1468, 0.8884, 0.802], ["Si", 0.7208, 0.385, 0.6073], ["N", 0.8628, 0.1302, 0.6757], ["N", 0.4847, 0.6041, 0.6678], ["O", 0.0203, 0.451, 0.9228], ["N", 0.0064, 0.6836, 0.7349], ["N", 0.1999, 0.8915, 0.7047], ["Al", 0.33, 0.9141, 0.9326], ["Al", 0.3545, 0.5197, 0.6883], ["Si", 0.7094, 0.8712, 0.4976], ["Si", 0.7145, 0.0311, 0.8273], ["Si", 0.8173, 0.0324, 0.7103], ["Al", 0.4335, 0.2956, 0.7021], ["O", 0.0145, 0.7254, 0.5002], ["O", 0.4459, 0.1864, 0.9265], ["O", 0.054, 0.4368, 0.5873], ["O", 0.3408, 0.448, 0.8076], ["Si", 0.0957, 0.9027, 0.6108], ["N", 0.4031, 0.5649, 0.5872], ["Si", 0.8413, 0.2135, 0.7945], ["N", 0.1437, 0.6543, 0.8962], ["Si", 0.46, 0.7505, 0.6716], ["Si", 0.2961, 0.6434, 0.912], ["O", 0.9051, 0.5004, 0.7764]]}, "definitions": "The barrier for holes is the channel's valence edge less the insulator's, and that for electrons is the insulator's conduction edge less the channel's. By our own rule, the glass's valence edge passes over one filled level for every 20 anions, which in oxides usually puts it 0.2 to 0.7 eV under the highest, and with nitrogen can put it further. Its conduction edge passes over up to as many empty levels that are spread over fewer than ten atoms.", "notes_on_the_results": {"why_null": "Most of this design's stacks have no gap, so charge can cross their interfaces and pin the line-up. The mean barriers are left null, as are those of each stack with no gap."}, "run_times": ["r²SCAN and HSE06 on the channel's crystal in our DFT code (8 atoms): 227 s on 16 vCPUs (AMD EPYC).", "melt, quench and vibrations of the glass with PET-MAD, 6 runs (124 atoms): 2,562 to 3,800 s each on 4 vCPUs (AMD EPYC).", "r²SCAN relaxation of the glass in our DFT code, 6 runs (124 atoms): 82 to 322 s each on 16 vCPUs (AMD EPYC, Intel Xeon).", "levels of the glass in our DFT code, once with HSE06 and twice with dielectric-dependent PBE0, 6 runs (124 atoms): 240 to 288 s each on 16 vCPUs (AMD EPYC).", "melt and quench of the insulator on the channel with PET-MAD, 10 runs (257 atoms): 611 to 1,524 s each on 16 vCPUs (AMD EPYC, Intel Xeon).", "r²SCAN relaxation of the stack in our DFT code, 10 runs (257 atoms): 231 to 495 s each on 16 vCPUs (AMD EPYC, Intel Xeon)."]}